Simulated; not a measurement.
{"formula": "Sc6RhO12", "space_group": "R-3", "property": "effective masses", "method": {"name": "r²SCAN without spin–orbit coupling or phonons, as the bare bands' conductivity masses, averaged over each edge's carriers at 300 K", "program": "The DFT code and BoltzTraP2 26.3.1"}, "notes": ["A carrier's mass is the harmonic mean over directions.", "The distance to the next band is the least at one k-point, among the states within 0.1 eV of the edge.", "The masses are averaged over magnetic domains.", "The moments are held in their order, which a real crystal may have lost at 300 K. Another order, even of nearly the same energy, can halve or double a heavy mass.", "The remaining notes are on the crystal's structure and ground state.", "r²SCAN can choose the wrong magnetic order, or give one to a crystal that really has none."], "caution": "Some of these results are doubtful; see the notes after them.", "structure": {"cell": {"a": 9.207, "c": 8.731}, "sites": [["Sc", "18f", 0.0357, 0.2512, 0.6404], ["Rh", "3a", 0, 0, 0], ["O", "18f", 0.026, 0.218, 0.3956], ["O", "18f", 0.029, 0.1891, 0.8816]], "relaxed_in": "r²SCAN", "starting_structure": "a calculated one from the Alexandria database"}, "values": {"electron_mass_mₑ": 12, "electron_masses_by_direction_mₑ": {"in the ab plane": 11, "along c": 16}, "electron_density_of_states_mass_mₑ": 8.1, "effective_density_of_conduction_states_at_300_K_per_cm3": 5.8e+20, "distance_to_the_next_conduction_band_of_its_spin_eV": 0.02, "hole_mass_mₑ": 5.1, "hole_masses_by_direction_mₑ": {"in the ab plane": 5.5, "along c": 4.4}, "hole_density_of_states_mass_mₑ": 6.1, "effective_density_of_valence_states_at_300_K_per_cm3": 3.8e+20, "distance_to_the_next_valence_band_of_its_spin_eV": 0.0}, "ground_state": {"method": "r²SCAN", "program": "dft", "energy_above_hull_meV_per_atom": 68, "magnetic_order": "antiferromagnetic"}, "notes_on_the_results": {"notes": ["The gap of these bands, 0.68 eV, is well under HSE06's, 1.42, so their edges may be other states than the real ones, or have other shapes.", "The magnetic cell is twice as large as the crystal's primitive cell. That folds the bands, so the next band can be the same one, brought from another wavevector.", "The remaining notes are on the crystal's structure and ground state.", "Without a U, the gap in r²SCAN of a compound with moments on an open d shell can be several times too narrow.", "The ground state leaves out spin–orbit coupling, which is strong on Rh, and can change or remove the moments, and with them the order and any gap."], "on_the_method": {"known_error": "We have no test on magnets or on bands as narrow as its electrons' and holes', whose masses depend strongly on the functional, and whose real carriers often hop as small polarons."}}, "run_times": {"this_property": ["r²SCAN single point with band energies, 8 runs (38 atoms, 80 k-points, spin-polarised): from 42 s (bands at 1 k-point) to 3.0 min (bands at 310 k-points) on 16 vCPUs (AMD EPYC), summing to 15 min.", "BoltzTraP2, band interpolation and Boltzmann transport (38 atoms, 24 bands, 616 irreducible k-points): 13 s on 4 vCPUs (Intel Xeon).", "Together these used 4.0 vCPU-hours."]}}